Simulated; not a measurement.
{"formula": "Sc5TiPt6", "space_group": "Immm", "property": "orbital make-up of the electronic states", "method": {"name": "r²SCAN, with Löwdin's projections of the states", "program": "our DFT code", "known_error": "In our tests on 61 crystals, our DFT code and VASP agreed within 0.05 eV on a centre and 1 point on a share nine times in ten, but another choice of orbitals often changes a share by 10 to 60% of itself, and typically moves a centre by 0.1 eV, or by 0.3 for an early metal's d and 0.7 for a metal's p."}, "notes": ["Our DFT code projects the states on free atoms' orbitals, made orthogonal by Löwdin's method, and our own script averages over energy, so counts and shares are approximate.", "A shell's centre is the mean energy of the middle 80% of its filled states, over all its element's atoms, and its marks are the means around their 10% and 90% points. Its count includes its share of the bonds, so a formally empty shell has one too.", "Energies are from the Fermi level, and states are counted down to −12 eV, or −17 for Sc 3d and Ti 3d. A shell may have gaps between its marks, so its centre is a mean and needn't be a level. Weight in a distant band can pull a mark far out, and the centre too.", "Densities of states are of both spins, and are converged to about 5%, except beside narrow peaks and in dips. Those at the Fermi level are averaged over about 0.1 eV, so beside a steep edge they take in its tail.", "The rest of the states lies in shells that aren't named, such as most elements' outer s, or in no orbital, as between the atoms. Most metals' empty p shells aren't projected on, so their neighbours' counts and shares take in part of that weight.", "The d shell of Sc is wide enough to take in part of the neighbours' states, so its weight in the filled states and at the Fermi level can be too high.", "These states are calculated without spin–orbit coupling, which would split Pt 5d."], "structure": {"cell": {"a": 4.589, "b": 6.533, "c": 14.001}, "sites": [["Sc", "2a", 0, 0, 0], ["Sc", "4i", 0, 0, 0.328], ["Sc", "4j", 0.5, 0, 0.1656], ["Ti", "2d", 0.5, 0, 0.5], ["Pt", "4h", 0, 0.2307, 0.5], ["Pt", "8l", 0, 0.2613, 0.1542]], "relaxed_in": "r²SCAN", "starting_structure": "a calculated one from the Alexandria database"}, "values": {"filled_shells": {"Sc 3d": {"electrons_per_atom": 1.8, "centre_eV": -3.02, "lower_mark_eV": -5.4, "upper_mark_eV": -0.4}, "Ti 3d": {"electrons_per_atom": 2.8, "centre_eV": -2.94, "lower_mark_eV": -5.4, "upper_mark_eV": -0.3}, "Pt 5d": {"electrons_per_atom": 9.0, "centre_eV": -3.89, "lower_mark_eV": -5.2, "upper_mark_eV": -2.3}}, "states_at_the_fermi_level_per_eV_per_atom": 0.7, "mean_states_per_eV_per_atom_in_ranges_from_the_fermi_level": {"−1.5 to 0 eV": 0.47, "−0.3 to 0 eV": 0.56, "0 to 0.3 eV": 0.77, "0 to 1.5 eV": 1.17}, "shares_at_the_fermi_level_percent": {"Sc 3d": 40, "Pt 5d": 20, "Ti 3d": 14, "the rest": 27}, "states_at_the_fermi_level_per_eV_per_atom_of_its_element": {"Sc 3d": 0.67, "Ti 3d": 1.15, "Pt 5d": 0.27}}, "ground_state": {"method": "r²SCAN", "program": "our DFT code", "energy_above_hull_meV_per_atom": 50, "magnetic_order": "none"}, "notes_on_the_results": {"notes": ["Within 1.5 eV of the Fermi level the density of states, per eV and atom and averaged over about 0.1 eV, is highest (1.61) at +1.40 eV. Within 1.5 eV of the Fermi level it is lowest (0.34) at −1.25 eV."]}, "run_times": {"this_property": ["Our DFT code, r²SCAN single point with density of states (12 atoms, 8×8×8 k-mesh, 15×15×15 k-mesh for the density of states): 40 s on 16 vCPUs (AMD EPYC)."]}}